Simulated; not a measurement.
{"formula": "FeAs2O6", "space_group": "C2/m", "property": "infrared spectrum", "method": {"name": "r²SCAN+U (U = 2.5 eV on Fe), from the harmonic vibrations at Γ and the Born charges, with those charges from Berry phases, and with the electronic permittivity in HSE06", "program": "dft", "known_error": "In our tests of r²SCAN on 200 measured infrared and Raman lines of 41 crystals, half of the frequencies were within 1.6% and nine in ten within 7%, soft ones worst, but no intensity was compared with a measurement; none of those tests was on a magnet."}, "notes": ["In our tests HSE06's electronic permittivity was 5% below the measured one in MnO, and 7 to 25% below PBEsol+U's in four oxides.", "By symmetry, the optical modes are 6Ag + 6Bg, seen in Raman spectra alone; and 5Au + 7Bu, seen in infrared spectra alone.", "Only a few kinds of bond are examined in naming a mode's motion, so it may also stretch others.", "The lines are at their harmonic, transverse frequencies. Stability away from Γ wasn't calculated. Intensities are areas, averaged over directions and for a mole of the formula as it's written. A relative one has the largest as 100, and is null where symmetry forbids the line. Brackets give the direction of the field that is absorbed. Only the main shares of the kinetic energy are given.", "The remaining notes are on the crystal's structure and ground state.", "In our tests on oxides, the gap in r²SCAN with a U missed measured ones by 0.5 eV on average, and was about as often too wide as too narrow.", "r²SCAN+U can choose the wrong magnetic order, or give one to a crystal that really has none.", "With a U, an order of the d orbitals can distort a crystal far more than it really does."], "caution": "Some of these results are doubtful; see the notes after them.", "values": {"infrared_active_lines": 12, "strongest_line_cm-1": 547, "its_intensity_km_per_mol": 1360, "total_intensity_km_per_mol": 6026, "highest_polar_longitudinal_frequency_cm-1": 777, "lines": [{"frequency_cm-1": 189, "symmetry": "Bu (⊥ b)", "relative_intensity": 7, "raman_active": false, "kinetic_energy": "Fe 81%"}, {"frequency_cm-1": 191, "symmetry": "Au (∥ b)", "relative_intensity": 7, "raman_active": false, "kinetic_energy": "Fe 81%"}, {"frequency_cm-1": 194, "symmetry": "Bg", "relative_intensity": null, "raman_active": true, "kinetic_energy": "As 96%"}, {"frequency_cm-1": 195, "symmetry": "Bu (⊥ b)", "relative_intensity": 16, "raman_active": false, "kinetic_energy": "Fe 76%, O 18%"}, {"frequency_cm-1": 308, "symmetry": "Bg", "relative_intensity": null, "raman_active": true, "kinetic_energy": "O 95%"}, {"frequency_cm-1": 317, "symmetry": "Ag", "relative_intensity": null, "raman_active": true, "kinetic_energy": "O 95%"}, {"frequency_cm-1": 353, "symmetry": "Bu (⊥ b)", "relative_intensity": 0, "raman_active": false, "kinetic_energy": "O 88%"}, {"frequency_cm-1": 372, "symmetry": "Au (∥ b)", "relative_intensity": 64, "raman_active": false, "kinetic_energy": "O 79%, As 21%"}, {"frequency_cm-1": 372, "symmetry": "Bu (⊥ b)", "relative_intensity": 68, "raman_active": false, "kinetic_energy": "O 78%, As 22%"}, {"frequency_cm-1": 417, "symmetry": "Bg", "relative_intensity": null, "raman_active": true, "kinetic_energy": "As 91%"}, {"frequency_cm-1": 419, "symmetry": "Ag", "relative_intensity": null, "raman_active": true, "kinetic_energy": "As 90%"}, {"frequency_cm-1": 438, "symmetry": "Ag", "relative_intensity": null, "raman_active": true, "kinetic_energy": "O 100%"}, {"frequency_cm-1": 535, "symmetry": "Bg", "relative_intensity": null, "raman_active": true, "kinetic_energy": "O 98%", "motion": "stretches As–O"}, {"frequency_cm-1": 541, "symmetry": "Ag", "relative_intensity": null, "raman_active": true, "kinetic_energy": "O 97%", "motion": "stretches As–O"}, {"frequency_cm-1": 542, "symmetry": "Bu (⊥ b)", "relative_intensity": 97, "raman_active": false, "kinetic_energy": "O 84%, As 16%", "motion": "stretches As–O"}, {"frequency_cm-1": 547, "symmetry": "Au (∥ b)", "relative_intensity": 100, "raman_active": false, "kinetic_energy": "O 83%, As 17%", "motion": "stretches As–O"}, {"frequency_cm-1": 609, "symmetry": "Au (∥ b)", "relative_intensity": 1, "raman_active": false, "kinetic_energy": "O 100%", "motion": "stretches As–O"}, {"frequency_cm-1": 615, "symmetry": "Bu (⊥ b)", "relative_intensity": 0, "raman_active": false, "kinetic_energy": "O 100%", "motion": "stretches As–O"}, {"frequency_cm-1": 627, "symmetry": "Bg", "relative_intensity": null, "raman_active": true, "kinetic_energy": "O 96%", "motion": "stretches As–O"}, {"frequency_cm-1": 640, "symmetry": "Bu (⊥ b)", "relative_intensity": 80, "raman_active": false, "kinetic_energy": "O 61%, As 38%", "motion": "stretches As–O"}, {"frequency_cm-1": 702, "symmetry": "Au (∥ b)", "relative_intensity": 0, "raman_active": false, "kinetic_energy": "O 100%", "motion": "stretches As–O"}, {"frequency_cm-1": 731, "symmetry": "Ag", "relative_intensity": null, "raman_active": true, "kinetic_energy": "O 100%", "motion": "stretches As–O"}, {"frequency_cm-1": 733, "symmetry": "Bg", "relative_intensity": null, "raman_active": true, "kinetic_energy": "O 98%", "motion": "stretches As–O"}, {"frequency_cm-1": 744, "symmetry": "Ag", "relative_intensity": null, "raman_active": true, "kinetic_energy": "O 98%", "motion": "stretches As–O"}]}, "structure": {"cell": {"a": 4.809, "b": 8.278, "c": 4.603, "beta": 90.14}, "sites": [["Fe", "2a", 0, 0, 0], ["As", "4h", 0, 0.3331, 0.5], ["O", "4i", 0.3658, 0, 0.2795], ["O", "8j", 0.1831, 0.1822, 0.7195]], "relaxed_in": "r²SCAN+U (U = 2.5 eV on Fe)", "starting_structure": "a calculated one, made by putting other elements into a structure from the Materials Project or the Crystallography Open Database and relaxing it with the learned potential PET-OMat"}, "ground_state": {"method": "r²SCAN+U", "program": "dft", "energy_above_hull_meV_per_atom": 0, "magnetic_order": "antiferromagnetic"}, "notes_on_the_results": {"notes": ["The second strongest line, at 542 cm⁻¹, is 97% as strong as the strongest, so a small error could make them change places.", "The Born charges, as means over directions and each element's atoms, are 2.55 for Fe, 4.35 for As and −1.88 for O. A line's dipole needn't follow from the mean Born charges, since their principal values run from 3.14 to 4.97 for As and from −2.38 to −1.16 for O.", "The remaining notes are on the crystal's structure and ground state.", "The crystal's structure is within 0.1 Å of space group P-31m.", "The crystal's relaxation began in space group P-31m with 9 atoms in the primitive cell, and didn't keep that symmetry.", "Learned potentials relaxed some other structures of this formula and put them higher, and DFT didn't calculate them, so one may still be lower."]}, "run_times": {"this_property": ["r²SCAN+U finite-difference Γ-point phonons with their ground state (18 atoms, 108 k-points, spin-polarised): 5.4 min on 16 vCPUs (AMD EPYC).", "r²SCAN+U single point with Berry-phase polarisation, 17 runs (18 atoms, 144 k-points, spin-polarised): 9 to 84 s each on 16 vCPUs, summing to 13 min.", "HSE06 single point (18 atoms, 24 k-points, spin-polarised): 2.4 min on 16 vCPUs (AMD EPYC).", "HSE06 DFPT permittivity and Born charges with their ground state (18 atoms, 24 k-points, further k-points of its own for the field's response, spin-polarised): 5.2 min on 16 vCPUs (AMD EPYC).", "Together these used 6.9 vCPU-hours."]}}